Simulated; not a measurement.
{"series": "RuCl4* + Si* → RuCl3* + SiCl* on Ru(0001)", "what_changes": "the layer that covers the face", "about": "These values are gathered from the members' own records, and the series may have further members that aren't given here. A pair of members is compared in the methods that have both. The methods disagree on it if two put it in opposite orders, each by more than any stated margin, and it's otherwise too close to tell if one is within that margin. Signs are counted likewise. A percentage is null where the mean size is within the margin. Agreement between methods doesn't show that they're right.", "quantities": [{"quantity": "the top above the reactants, in eV", "methods_and_checks": ["Plane-wave PAW DFT. rev-vdW-DF2 made the structures and vibrations, from starts that learned potentials proposed, and r²SCAN+rVV10, optB88-vdW and RPBE are single points on those structures. optB88-vdW is close kin to rev-vdW-DF2, so their agreement shows little. RPBE has no dispersion, so it binds large fragments too weakly, to the slab and to each other. A star marks what is adsorbed. Energies are electronic, with no zero-point energy unless they say so. PET-MAD ran with D3 dispersion. A covered cell keeps its whole layer, and no barrier to getting through that is counted. Against 15 barriers of small molecules on Ru, Rh, Ir and NiAl, derived from measurements (three are those of functionals that match molecular beams, one of them RPBE), the mean absolute error was 0.41 eV (46% of the mean size) in rev-vdW-DF2, 0.50 (55%) in r²SCAN+rVV10, 0.35 (39%) in optB88-vdW and 0.16 (18%) in RPBE. On average rev-vdW-DF2 put the 7 from the gas 0.56 eV (77%) too low, the 5 splittings on the surface 0.29 eV (31%) too low and the 3 recombinations 0.28 eV (22%) too high. In rev-vdW-DF2, 29 differences between them of over 0.2 eV (0.87 on average) were 58% off, and 86% had the right sign. So rev-vdW-DF2 missed our pass mark (0.2 eV and 25%, with differences under 50% off and 85% right in sign). RPBE met it. Trends between faces are barely tested. No measured case had a halogen, a precursor or a large ligand, or was on Mo or a silicide. That check is of clean faces. Among spectators only two values were checked, water's binding among O on Ru and CO's barrier to burning among O on Rh (with 0.44 of a layer, against the measured 0.5), and the mean absolute error was 0.18 eV (20% of the mean size) in rev-vdW-DF2, 0.33 (37%) in r²SCAN+rVV10, 0.18 (21%) in optB88-vdW and 0.27 (30%) in RPBE. These are too few for a pass."], "members": [{"member": "none", "r²SCAN+rVV10": 1.11, "RPBE": 0.94}, {"member": "Si*, 12 in the cell, or 11.8 a nm²", "note": "On the lowest proposed path DFT couldn't converge this step's saddle, so the barrier is only an estimate, which may be too high or too low. Its own record lists doubts. ", "r²SCAN+rVV10": 1.85, "optB88-vdW": 1.53, "RPBE": 1.45}]}]}